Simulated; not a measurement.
{"formula": "CdZn3S4", "space_group": "P-43m", "property": "point defect", "of": {"defect": "Zn on Cd's site"}, "method": {"name": "HSE06 supercell at one k-point, with the atoms held where r²SCAN left them after a search in PBEsol, and corrected for its size", "program": "VASP 6.6.1, with our DFT code for the band gap and the permittivities, and pydefect 0.10.1 for the correction", "known_error": "This sort of defect wasn't checked systematically, but donors' levels deeper than 0.1 eV were 0.3 eV from measured ones on average, and anion vacancies' 0.5 eV."}, "notes": ["VASP then ran HSE06 on one of the defect's structures and on the perfect cell, with the atoms held. Those are the states that were stable in r²SCAN or might become so, and the hybrid hasn't tested any other charge. The valence-band top is the perfect cell's highest level, moved by r²SCAN's step from its k-point to the true top, and the gap of 2.9 eV is HSE06's by our DFT code.", "An electron that might trap itself beside it wasn't sought. Only the nearest neighbours are listed, so longer bonds may be left out.", "The remaining notes are on the crystal's structure and ground state.", "The gap in r²SCAN is typically 20 to 30% too narrow, by our tests."], "caution": "Some of these results are doubtful; see the notes after them.", "structure": {"cell": {"a": 5.511}, "sites": [["Cd", "1a", 0, 0, 0], ["Zn", "3c", 0, 0.5, 0.5], ["S", "4e", 0.2625, 0.2625, 0.2625]], "relaxed_in": "r²SCAN", "starting_structure": "a calculated one from the Materials Project"}, "values": {"host_band_gap_eV": 2.94, "stable_charges": [0], "transition_levels": []}, "ground_state": {"method": "r²SCAN", "program": "our DFT code", "energy_above_hull_meV_per_atom": 18, "magnetic_order": "none"}, "notes_on_the_results": {"notes": ["Charges from +2 to −2 were calculated, in a supercell of 48 atoms whose images lie 9.5 Å apart. There, at one mean-value k-point, away from Γ, VASP relaxed 18 defect structures with PBEsol, and then, with r²SCAN, the best at each charge that the defect held. A relaxation stops, often at its first step in the second functional, once it is predicted to gain under 4 meV more in the first or 8 meV in the second, and that gain is counted. One that runs out of steps may have up to 50 meV left. The size correction (after Kumagai and Oba) uses a static permittivity of 8.8.", "The defect is neutral at every Fermi level, with no level found in the gap. No positive state was found to be stable in the gap. No negative state was found to be stable in the gap.", "Counting from the valence-band top, the study from r²SCAN's energies, in the same gap, has no level in the gap.", "At a charge of 0, it has 4 S at 2.35 Å, where Cd had 4 S at 2.51 Å.", "HSE06 often makes so wide a gap too narrow, by a few tenths of an eV or, in the widest, by over 2 eV, so levels may lie further from one edge or both than is given, and one just inside the true gap may be missed."]}, "run_times": {"this_property": ["Our DFT code, r²SCAN single point (8 atoms, 54 k-points): 9 s on 4 vCPUs (Intel Xeon).", "Our DFT code, HSE06 single point with band energies (8 atoms, 54 k-points, bands at 1 k-point): 18 s on 16 vCPUs (AMD EPYC).", "Our DFT code, r²SCAN single point with band energies (8 atoms, 108 k-points, bands at 4 k-points): 9 s on 4 vCPUs (AMD EPYC).", "Our DFT code, r²SCAN DFPT Γ-point phonons, permittivity and Born charges with their ground state (8 atoms, 5×5×5 k-mesh, further k-points of its own for the field's response): 16 s on 16 vCPUs (AMD EPYC).", "pydefect, finite-size charge corrections, 16 runs: 2 to 3 s each on 4 vCPUs, summing to 33 s.", "Its runs, timed or not, include those on the perfect crystal, and the semilocal search for the defect's structures."]}}